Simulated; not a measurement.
{"formula": "Mn2IrPt9", "space_group": "P4/mmm", "property": "magnetic ground state among collinear orders", "method": {"name": "r²SCAN", "program": "dft", "known_error": "On metals of V to Ni other than oxides and halides in our tests, it told rightly whether a magnet has a net moment or is an antiferromagnet in 82 of 96, made strong magnets' net moments 14% too large on average, and gave moments to 13 of 22 that have no magnetic order. Its competing phases and elements may have used any of our builds. Put on one zero, their energies agreed within 0.13 meV per atom in nine of ten, but about one magnetic run in fifty ended in another state."}, "notes": ["The moments are spins alone, and a site's is that within a sphere whose radius is about 0.4 of its atom's shortest bond.", "A label such as Pt3 counts that element's sites, in the structure's order.", "The values with spin–orbit coupling rest on a further run, with no atom moved and the spins started along c. All the others leave it out.", "Plain r²SCAN's moments in the antiferromagnetic metals that we tested were about right where the measured ones are large, but 1 to 2 μB too high where those are about 2 μB or less. Plain r²SCAN also gives moments, small or large, to many metals that have no magnetic order.", "The magnetic orders were compared without spin–orbit coupling, which is strong on Ir, and can change which is lowest."], "caution": "Some of these results are doubtful; see the notes after them.", "structure": {"cell": {"a": 3.91, "c": 11.782}, "sites": [["Mn", "2g", 0, 0, 0.3338], ["Ir", "1a", 0, 0, 0], ["Pt", "1c", 0.5, 0.5, 0], ["Pt", "2e", 0, 0.5, 0.5], ["Pt", "2h", 0.5, 0.5, 0.3346], ["Pt", "4i", 0, 0.5, 0.1677]], "relaxed_in": "r²SCAN", "starting_structure": "a calculated one from the Alexandria database"}, "values": {"magnetic_order": "antiferromagnetic", "kind_of_order_is_decided_in_this_method": true, "net_moment_μB_per_formula_unit": 0.0, "site_moments_μB": {"Mn": [4.11, -4.11], "Ir": [0.73, -0.73], "Pt3": [0.12, -0.12]}, "with_spin_orbit": {"sizes_of_spin_moments_μB": {"Mn": 4.1, "Ir": 0.56}}, "without_it_on_the_same_k_points": {"sizes_of_spin_moments_μB": {"Mn": 4.11, "Ir": 0.74}}, "list_of_orders": [{"order": "the ground state's order (spins opposed in 1/5 of the Mn–Mn pairs at 3.91 Å and none at 7.86 Å)", "energy_meV_per_magnetic_atom": -20}, {"order": "spins opposed in 4/5 of the Mn–Mn pairs at 3.91 Å and none at 7.86 Å", "energy_meV_per_magnetic_atom": -10.6}, {"order": "spins opposed in 2/5 of the Mn–Mn pairs at 3.91 Å and none at 7.86 Å", "energy_meV_per_magnetic_atom": -8.4}, {"order": "spins opposed in 3/5 of the Mn–Mn pairs at 3.91 Å and none at 7.86 Å", "energy_meV_per_magnetic_atom": -8.1}, {"order": "parallel spins on Mn with Ir opposed", "energy_meV_per_magnetic_atom": 0}, {"order": "spins opposed in all of the Mn–Mn pairs at 3.91 Å and none at 7.86 Å", "energy_meV_per_magnetic_atom": 43}]}, "ground_state": {"method": "r²SCAN", "program": "dft", "energy_above_hull_meV_per_atom": 47}, "notes_on_the_results": {"notes": ["By their coarse meshes of k-points, the list's energies can be several meV off.", "Spins are opposed in 1/5 of the Mn–Mn pairs at 3.91 Å and in half at 5.53 Å. The spins form (001) layers 3.9 to 7.9 Å apart, two up and two down.", "This is the lowest state found from 13 collinear starts. The list's distances and energies, per Mn, are from rougher runs with fewer k-points, on the structure relaxed from parallel spins. With the full k-points, and relaxed only where that promised a gain, this state lies 19.2 meV per Mn below the state whose large Mn spins are parallel. Relaxing this order promised next to no gain, so its structure is the one to which the parallel start relaxed. The list leaves out further states, from −0.8 up."]}}